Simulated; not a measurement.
{"formula": "C10H16CdN6NiO2", "space_group": "C2/c", "property": "spin–orbit splittings at the band edges", "method": {"name": "r²SCAN with spin–orbit coupling", "program": "dft", "known_error": "In our tests on 11 semiconductors with no atom heavier than tellurium, r²SCAN's split-off energies were typically 5% under the measured ones (in Carrier and Wei, arXiv:cond-mat/0403409), while its gaps are usually too narrow, and its spin splittings have had only one test against measurement (Sakano et al., arXiv:1205.3005)."}, "notes": ["The bands, and so the gap, were made self-consistent with spin–orbit coupling, with no atom moved.", "The crystal has an inversion, which with time reversal keeps every level twofold, so no band's spins are split.", "The remaining notes are on the crystal's structure and ground state.", "The gap in r²SCAN+rVV10 is typically 20 to 30% too narrow, by our tests."], "structure": {"cell": {"a": 10.858, "b": 10.297, "c": 13.978, "beta": 109.09}, "sites": [["Cd", "4e", 0, 0.1149, 0.25], ["Ni", "4c", 0.25, 0.25, 0], ["C", "8f", 0.0171, 0.4704, 0.5522], ["C", "8f", 0.1373, 0.299, 0.6511], ["C", "8f", 0.1611, 0.1805, 0.0788], ["C", "8f", 0.1791, 0.1282, 0.9024], ["C", "8f", 0.233, 0.1944, 0.6482], ["O", "8f", 0.0969, 0.3619, 0.5549], ["N", "8f", 0.1073, 0.1363, 0.1305], ["N", "8f", 0.1343, 0.0519, 0.8394], ["N", "8f", 0.1528, 0.2464, 0.3698], ["H", "8f", 0.073, 0.4409, 0.9332], ["H", "8f", 0.0688, 0.458, 0.1099], ["H", "8f", 0.0532, 0.256, 0.6663], ["H", "8f", 0.1054, 0.3122, 0.3993], ["H", "8f", 0.186, 0.1789, 0.4256], ["H", "8f", 0.1833, 0.3705, 0.7103], ["H", "8f", 0.1843, 0.1238, 0.5891], ["H", "8f", 0.2365, 0.357, 0.2796]], "relaxed_in": "r²SCAN+rVV10", "starting_structure": "a measured one from the Crystallography Open Database"}, "values": {"r²SCAN_gap_without_the_coupling_eV": 3.61, "r²SCAN_gap_with_the_coupling_eV": 3.6, "valence_top_at": "Γ", "conduction_bottom_at": "Γ", "valence_spin_splitting_meV": 0, "valence_spin_splitting_coefficient_α_eV_Å": 0, "conduction_spin_splitting_meV": 0, "conduction_spin_splitting_coefficient_α_eV_Å": 0}, "ground_state": {"method": "r²SCAN+rVV10", "program": "dft", "energy_above_hull_meV_per_atom": 220, "magnetic_order": "none"}, "notes_on_the_results": {"notes": ["Without the coupling, neither edge is a threefold level that lies clear of the other bands, so no split-off energy is given."]}, "run_times": {"this_property": ["r²SCAN single point, 2 runs (72 atoms): 7 s (18 k-points) and 14 s (60 k-points) on 16 vCPUs (AMD EPYC).", "r²SCAN single point with band energies, 2 runs (72 atoms, 18 k-points): 9 s (bands at 5 k-points) and 25 s (bands at 51 k-points) on 16 vCPUs (AMD EPYC).", "r²SCAN+SOC single point with band energies (72 atoms, 18 k-points, with a search for the band edges over many further k-points): 37 s on 16 vCPUs (AMD EPYC).", "Together these used 25 vCPU-minutes."]}}